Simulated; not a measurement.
{"material": "amorphous SiO₂/largely crystalline HfO₂ with an oxide layer of 75% Te and 25% Zr", "family": "dipole layers between amorphous silica and largely crystalline hafnia", "design": {"dopant": "Te", "codopant": "Zr", "share": 25}, "added_cations_1e14_per_cm2": {"Te": 5.44, "Zr": 1.81}, "method": "Learned potentials made this structure. NEP89 quenched the two films, and PET-MAD relaxed them, and then, with every mass set to 25 u, melted the middle of the stack at 5000 K, held it at 3200 K for 4.5 ps, cooled it to 1400 K in 9 ps and then to 100 K, and relaxed it. r²SCAN at 500 eV (PAW, Γ point, dipole correction) then relaxed it for up to 12 steps, towards 0.12 eV/Å. Atoms tagged 0 stayed where the potentials put them, and those tagged 2 moved as one body. The undoped stacks' and crystalline oxides' values were calculated beforehand in the DFT code, with the same PAW files. A threshold shift is the vacuum step of a blank, which is the same stack with a layer of HfO₂, less this stack's.", "check_against_measurements": "This method missed its check: for six elements, differences between mean shifts were 0.32 V off, where 0.25 was allowed and predicting no change gives 0.44. That supports a large change's direction, and not its size. The other quantities are unchecked. No measured shift was compared for Te. No measured shift was compared for Zr.", "limits": "There is no silicon channel, gate metal or fixed charge, and the layer was put at the interface by hand. The potentials have no explicit long-range electrostatics. PET-MAD's energies favour large dipoles more than r²SCAN's do, so it probably exaggerates differences between layers. The slab's free faces can set its gap. The melt's height is fixed by an assumed volume for each oxide, which the added thickness mostly repeats.", "note": "This is one small glass. Its step scatters from glass to glass by 0.6 to 1.2 V, depending on the layer, so only the mean of many is a prediction. A state's shares are as the DFT code divides it among the atoms, and another division would give other shares.", "zero_of_the_shifts": "The blank only adds HfO₂ to HfO₂, which should shift nothing, yet its vacuum step lies 0.26 ± 0.05 V from that of the stack with no layer, for an unknown cause. So the zero of these shifts is unsure by about that much, and those from the blank were mostly more negative than the measured ones.", "threshold_shift_of_all_cells_V": {"mean": -0.697, "standard_error": 0.067, "cells": 126, "mean_from_the_stack_with_no_layer": -0.439}, "r2SCAN": {"vacuum_step_hafnia_less_silica_eV": -1.632, "slab_gap_eV": 3.414, "highest_filled_state_shares": {"O": 0.87, "Si": 0.01, "Hf": 0.0, "Te": 0.12, "Zr": 0.0}, "lowest_empty_state_shares": {"O": 0.42, "Si": 0.01, "Hf": 0.02, "Te": 0.51, "Zr": 0.05}, "threshold_shift_V": 0.716, "largest_force_left_eV_per_angstrom": 0.453, "dopants": {"Te": {"effective_coordination_number": 3.13, "oxygen_bond_angstrom": 1.91, "share_of_its_oxygens_on_Si": 0.25, "share_of_its_oxygens_on_Hf": 0.65}, "Zr": {"effective_coordination_number": 4.19, "oxygen_bond_angstrom": 2.011, "share_of_its_oxygens_on_Si": 0.4, "share_of_its_oxygens_on_Hf": 0.5}}, "Si_O_Si_bridges": 41, "oxygens_on_one_Si": 14, "O_O_bonds": 0}, "structure_from_the_learned_potentials": {"cell_angstrom": [10.5, 10.5, 30.0], "elements": "O O O O O O O O O O Si O O Si O Si O Si Si Si O O Si O Si Si O O O O O O O O O Si Si Si Si O O O O Si Si Si Si O O O O O O Si O Si Si Si O Si Si O O O Si O O O O O O O O O Hf O O Hf O O O O Hf Hf O Hf Hf O O O O O O O Hf Hf Hf O O O Hf O O O O Hf O O O O O Hf Hf O O O O Hf O O O Hf Hf O O Hf Hf O O O Hf O Hf O O Hf Hf O Hf O Hf O O O O Te O O O O Te O O O Te Te O O O O Zr Zr O O Te O O Te", "tags": "111111010110011001101100110001111110100000001100101011010100010101000000212212122222111121121111122112211112221212222211212122112222211111212211111111111111111111111111", "positions_angstrom": [[2.567, 6.973, 12.163], [3.735, 9.293, 15.026], [8.82, 9.784, 10.42], [0.902, 0.477, 10.309], [0.563, 6.623, 10.611], [0.968, 5.076, 12.822], [4.453, 9.65, 6.802], [9.42, 4.824, 11.111], [8.537, 1.467, 6.354], [8.469, 7.19, 10.457], [3.904, 6.063, 12.037], [7.376, 3.233, 5.041], [0.946, 4.693, 7.043], [3.635, 3.035, 11.915], [5.696, 0.374, 10.772], [6.876, 3.673, 8.964], [5.668, 2.308, 6.566], [5.249, 0.736, 12.314], [1.446, 2.035, 10.318], [7.638, 4.477, 6.082], [7.07, 4.61, 10.242], [7.021, 2.093, 9.334], [7.037, 1.801, 5.826], [3.736, 7.984, 8.861], [0.998, 3.476, 12.89], [10.133, 10.214, 9.583], [4.227, 7.091, 6.455], [0.634, 2.072, 6.634], [2.06, 8.692, 6.936], [7.868, 7.476, 17.706], [2.567, 3.078, 13.142], [4.882, 6.83, 11.02], [1.876, 2.536, 17.043], [0.598, 2.772, 11.49], [8.124, 2.471, 12.116], [10.15, 5.696, 7.066], [7.732, 8.595, 10.737], [1.544, 3.213, 7.372], [5.978, 0.838, 9.213], [6.539, 0.26, 5.449], [0.088, 8.867, 8.768], [5.784, 6.479, 8.431], [7.687, 3.846, 7.58], [4.573, 2.698, 7.692], [10.029, 7.746, 14.606], [5.17, 7.47, 9.564], [0.469, 8.68, 7.186], [9.09, 5.178, 5.941], [6.372, 8.524, 9.827], [5.279, 3.87, 8.606], [3.725, 0.186, 12.654], [10.352, 9.984, 6.41], [3.001, 2.091, 10.778], [8.751, 8.715, 18.328], [9.738, 0.863, 8.541], [0.999, 6.543, 12.174], [5.798, 6.813, 6.824], [9.598, 6.119, 10.127], [4.536, 1.378, 8.648], [9.944, 0.983, 6.94], [3.575, 8.362, 7.272], [7.285, 8.734, 12.243], [6.461, 5.6, 5.995], [9.177, 8.001, 19.769], [6.073, 9.755, 6.665], [5.052, 2.4, 12.382], [9.519, 5.755, 8.56], [6.605, 8.215, 6.513], [3.15, 3.108, 7.031], [6.627, 10.364, 8.081], [1.504, 2.949, 8.96], [10.481, 7.232, 6.669], [4.789, 1.338, 23.142], [5.509, 7.54, 15.779], [1.287, 8.06, 24.532], [1.284, 9.314, 22.948], [6.858, 6.751, 13.797], [6.536, 5.475, 23.431], [6.212, 0.22, 13.496], [1.289, 6.588, 23.144], [6.535, 4.1, 24.901], [8.283, 9.316, 22.949], [10.036, 5.477, 23.431], [4.788, 2.808, 24.533], [3.602, 7.803, 20.758], [2.898, 6.709, 19.278], [6.937, 1.319, 19.499], [10.086, 4.896, 21.231], [8.286, 6.591, 23.141], [7.853, 9.963, 18.984], [1.517, 5.187, 19.245], [1.29, 4.062, 22.952], [3.976, 4.688, 16.311], [6.636, 0.102, 21.269], [1.282, 8.578, 17.291], [1.356, 9.802, 20.685], [0.031, 2.223, 15.909], [3.038, 1.66, 24.959], [3.036, 4.101, 24.91], [8.04, 5.221, 19.012], [8.185, 4.062, 20.687], [10.032, 1.662, 24.959], [3.038, 6.912, 24.959], [6.564, 5.359, 21.238], [2.873, 10.018, 17.504], [4.747, 4.188, 20.748], [9.45, 6.406, 15.325], [6.536, 9.352, 24.907], [8.287, 1.343, 23.133], [4.787, 6.59, 23.14], [1.438, 0.764, 19.407], [10.034, 0.226, 23.432], [4.514, 8.961, 16.983], [6.535, 6.909, 24.958], [10.036, 6.911, 24.957], [4.792, 9.315, 22.946], [4.784, 4.063, 22.95], [3.036, 0.226, 23.431], [6.607, 8.02, 20.918], [9.951, 9.382, 17.53], [1.286, 1.338, 23.148], [3.178, 1.331, 18.624], [4.788, 8.06, 24.531], [6.252, 2.947, 20.464], [3.037, 9.353, 24.9], [8.286, 2.81, 24.528], [8.258, 9.277, 20.949], [4.799, 5.645, 19.305], [8.286, 4.068, 22.946], [6.541, 1.659, 24.956], [8.286, 8.06, 24.532], [10.035, 4.103, 24.903], [6.539, 0.223, 23.431], [2.882, 5.126, 21.322], [9.994, 10.319, 21.33], [6.568, 6.705, 19.407], [4.869, 9.311, 20.686], [9.809, 3.795, 16.808], [1.286, 2.811, 24.536], [8.822, 8.836, 14.598], [3.037, 5.473, 23.436], [10.031, 9.353, 24.904], [4.91, 0.407, 19.265], [5.334, 8.292, 18.729], [8.821, 1.172, 15.74], [1.319, 4.018, 20.705], [0.135, 3.044, 14.164], [4.35, 5.852, 13.603], [0.869, 8.383, 15.306], [0.405, 6.764, 17.57], [7.817, 4.226, 12.004], [4.419, 1.91, 16.983], [3.47, 2.949, 19.84], [3.157, 10.45, 21.322], [3.374, 2.99, 15.837], [6.927, 1.368, 15.862], [1.488, 8.308, 19.398], [8.63, 2.289, 20.04], [3.761, 4.573, 11.419], [3.124, 7.462, 17.42], [9.386, 5.717, 17.218], [6.934, 8.84, 14.149], [6.385, 10.039, 16.136], [1.64, 0.795, 14.936], [5.69, 5.854, 14.962], [0.027, 7.48, 13.055], [7.041, 1.939, 17.635], [2.387, 9.915, 13.893]]}, "structure_after_r2SCAN": {"cell_angstrom": [10.5, 10.5, 30.0], "elements": "O O O O O O O O O O Si O O Si O Si O Si Si Si O O Si O Si Si O O O O O O O O O Si Si Si Si O O O O Si Si Si Si O O O O O O Si O Si Si Si O Si Si O O O Si O O O O O O O O O Hf O O Hf O O O O Hf Hf O Hf Hf O O O O O O O Hf Hf Hf O O O Hf O O O O Hf O O O O O Hf Hf O O O O Hf O O O Hf Hf O O Hf Hf O O O Hf O Hf O O Hf Hf O Hf O Hf O O O O Te O O O O Te O O O Te Te O O O O Zr Zr O O Te O O Te", "tags": "111111010110011001101100110001111110100000001100101011010100010101000000212212122222111121121111122112211112221212222211212122112222211111212211111111111111111111111111", "positions_angstrom": [[2.711, 6.957, 12.129], [3.548, 9.377, 15.43], [8.862, 9.804, 10.435], [0.953, 0.497, 10.29], [0.681, 6.553, 10.544], [1.119, 5.065, 12.809], [4.453, 9.65, 6.802], [9.474, 4.849, 11.14], [8.537, 1.467, 6.354], [8.567, 7.205, 10.434], [4.09, 6.121, 12.068], [7.376, 3.233, 5.041], [0.946, 4.693, 7.043], [3.757, 3.022, 11.958], [5.76, 0.343, 10.77], [6.876, 3.673, 8.964], [5.668, 2.308, 6.566], [5.448, 0.699, 12.345], [1.509, 2.05, 10.327], [7.638, 4.477, 6.082], [7.127, 4.604, 10.234], [7.013, 2.096, 9.339], [7.037, 1.801, 5.826], [3.736, 7.984, 8.861], [1.113, 3.468, 12.918], [10.171, 10.229, 9.584], [4.227, 7.091, 6.455], [0.634, 2.072, 6.634], [2.06, 8.692, 6.936], [8.695, 7.71, 17.561], [2.686, 3.046, 13.19], [4.999, 6.847, 10.981], [2.746, 2.318, 16.859], [0.689, 2.775, 11.522], [8.221, 2.494, 12.1], [10.15, 5.696, 7.066], [7.789, 8.586, 10.676], [1.544, 3.213, 7.372], [5.978, 0.838, 9.213], [6.539, 0.26, 5.449], [0.088, 8.867, 8.768], [5.784, 6.479, 8.431], [7.687, 3.846, 7.58], [4.573, 2.698, 7.692], [10.392, 7.752, 14.535], [5.198, 7.5, 9.535], [0.469, 8.68, 7.186], [9.09, 5.178, 5.941], [6.433, 8.529, 9.766], [5.279, 3.87, 8.606], [4.042, 0.031, 12.846], [10.352, 9.984, 6.41], [3.072, 2.14, 10.794], [9.65, 8.888, 18.178], [9.738, 0.863, 8.541], [1.16, 6.498, 12.094], [5.798, 6.813, 6.824], [9.674, 6.11, 10.12], [4.536, 1.378, 8.648], [9.944, 0.983, 6.94], [3.575, 8.362, 7.272], [7.317, 8.649, 12.186], [6.461, 5.6, 5.995], [9.949, 8.078, 19.621], [6.073, 9.755, 6.665], [5.157, 2.344, 12.398], [9.519, 5.755, 8.56], [6.605, 8.215, 6.513], [3.15, 3.108, 7.031], [6.627, 10.364, 8.081], [1.504, 2.949, 8.96], [10.481, 7.232, 6.669], [5.886, 1.56, 23.039], [5.861, 8.079, 15.37], [2.383, 8.281, 24.428], [2.381, 9.535, 22.845], [7.396, 6.695, 13.918], [7.632, 5.696, 23.328], [6.544, 0.292, 13.46], [2.386, 6.809, 23.04], [7.632, 4.322, 24.798], [9.379, 9.537, 22.845], [11.133, 5.698, 23.328], [5.885, 3.029, 24.43], [4.37, 8.248, 20.694], [3.841, 6.941, 19.275], [7.944, 1.558, 19.402], [11.173, 5.076, 21.127], [9.382, 6.812, 23.038], [8.877, 10.213, 18.864], [2.52, 5.363, 19.165], [2.386, 4.284, 22.848], [4.67, 4.112, 15.57], [7.715, 0.347, 21.168], [2.203, 8.573, 17.075], [2.506, 9.866, 20.581], [0.651, 2.172, 15.906], [4.135, 1.882, 24.856], [4.132, 4.323, 24.806], [9.043, 5.403, 18.929], [9.247, 4.254, 20.598], [11.128, 1.883, 24.855], [4.135, 7.133, 24.856], [7.657, 5.599, 21.154], [3.811, 10.078, 17.848], [5.82, 4.423, 20.65], [9.957, 6.402, 15.302], [7.632, 9.573, 24.804], [9.383, 1.565, 23.03], [5.883, 6.812, 23.037], [2.443, 1.001, 19.495], [11.13, 0.447, 23.329], [5.38, 9.222, 17.064], [7.632, 7.13, 24.855], [11.133, 7.133, 24.854], [5.889, 9.536, 22.843], [5.88, 4.284, 22.847], [4.132, 0.447, 23.328], [7.589, 8.283, 20.89], [10.948, 9.482, 17.47], [2.382, 1.56, 23.045], [4.107, 1.514, 18.612], [5.884, 8.281, 24.428], [7.333, 3.171, 20.446], [4.133, 9.574, 24.797], [9.383, 3.031, 24.424], [9.315, 9.504, 20.835], [5.848, 5.927, 19.282], [9.383, 4.289, 22.842], [7.638, 1.88, 24.853], [9.382, 8.281, 24.429], [11.131, 4.324, 24.8], [7.635, 0.444, 23.328], [3.939, 5.371, 21.209], [11.113, 10.37, 21.211], [7.643, 6.971, 19.372], [5.888, 9.582, 20.615], [10.712, 3.829, 16.876], [2.383, 3.033, 24.432], [9.238, 8.885, 14.538], [4.134, 5.695, 23.333], [11.128, 9.574, 24.8], [5.949, 0.64, 19.2], [6.274, 8.506, 18.717], [9.416, 1.206, 15.943], [2.386, 4.197, 20.615], [0.265, 3.037, 14.195], [4.7, 6.231, 13.579], [1.28, 8.388, 15.144], [1.387, 6.765, 17.265], [7.875, 4.231, 11.988], [5.277, 1.651, 16.753], [4.553, 3.192, 19.725], [4.247, 10.756, 21.242], [4.086, 2.375, 15.438], [7.55, 1.56, 15.874], [2.317, 8.35, 19.248], [9.68, 2.516, 19.856], [3.992, 4.579, 11.592], [4.126, 7.542, 17.404], [10.296, 5.738, 17.157], [7.351, 8.979, 14.081], [7.071, 10.23, 16.131], [1.779, 0.774, 14.764], [5.976, 6.184, 14.982], [0.236, 7.499, 12.951], [7.688, 2.294, 17.583], [2.509, 9.78, 13.903]]}, "run_times": ["melt and quench of 2 cells with the learned potential PET-MAD, 64 runs (168 atoms): 2,189 to 7,628 s each on 4 vCPUs (AMD EPYC, Intel Xeon).", "r²SCAN relaxation, 128 runs (168 atoms): 124 to 956 s each on 16 vCPUs (AMD EPYC, Intel Xeon).", "HSE06 single point, 3 runs (168 atoms): 392 to 545 s each on 16 vCPUs (AMD EPYC)."]}